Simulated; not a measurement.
{"material": "ScPt₃ on Si(110)", "family": "metallic compounds on silicon and germanium", "design": {"semiconductor": "Si", "face": "(110)", "contact": "ScPt3"}, "name": "ScPt₃ on Si(110)", "semiconductor": "Si", "semiconductor_face": "(110)", "contact": "ScPt3", "contact_structure": "relaxed from COD 1523300", "contact_space_group": "Pm-3m", "spin": "none, so any magnetic order is left out", "terminating_element": null, "segregated_element": null, "method": "Periodic cells of alternating semiconductor and contact, each with two interfaces and its own orientation of the contact, which takes the strain. The learned potential PET-MAD chose each cell's endings and arrangement. Our DFT code then relaxed all but the semiconductor's middle in r²SCAN (PAW, 480 eV). A barrier joins r²SCAN's Fermi level to the bulk's HSE06 band edges through the electrostatic potential in that middle, with spin–orbit coupling in the valence edge. It and the interface energy are means of the cell's two interfaces. The interface energy is against the bulk semiconductor and the strained contact, whose strain energy is the learned potential's, at the chemical potentials given, which are in the middle of any range that is left free, and against the pure element for any added atoms. That with no reservoir has each cell at the potentials that favour it least, of those that the two crystals allow. A relaxation has settled once its forces are under 0.12 eV/Å and the next step promises under 0.03 eV, or once they are under 0.35 eV/Å and two steps have gained under 0.03 eV.", "check_against_measurements": {"summary": "This method failed its comparison with measurements on such contacts. Against published barriers of 12 compound contacts on Si and Ge, half of them sputtered nitrides and most with one reading, it was 0.30 eV off (root mean square). The difference between two contacts was 0.36 eV off, which is worse than the 0.26 eV of predicting none, and had the right sign in only 7 of 18 pairs that differ by 0.2 eV or more. Three of the nitrides, including the worst miss, had an amorphous layer at the interface, which the calculation lacks, but it fails without them too. SiGe and interface energies are unchecked. So these values are this method's, and aren't known to be a real contact's.", "properties": {}}, "notes": ["every interface is clean and at 0 K; the search lets the outer 3 to 4 Å of each crystal mix, which for a reactive metal can take up most or all of the contact, as that may be only 11 Å thick", "the search is short and can miss the lowest arrangement, and the barriers have no image lowering or band bending", "the k-mesh is shifted to leave out the zone's centre, so states at a band's very edge aren't sampled; a negative barrier means that the Fermi level lies in the band, and its size is rough", "VASP supplied the band edges' small steps from the k-mesh to the true extrema, and the spin–orbit shift"], "caution": "Some of these results are doubtful; see the notes after them.", "electron_barrier_eV": 0.59, "hole_barrier_eV": 0.53, "hse06_band_gap_eV": 1.12, "interface_energy_J_per_m2": -0.1, "interface_energy_with_no_reservoir_J_per_m2": 0.54, "values_are": "means over the cells", "cells_without_a_result": 0, "barrier_standard_error_eV": 0.09, "barrier_standard_error_is": "from the difference between a cell's two interfaces", "chemical_potentials_against_the_elements_eV": {"Si": 0.0, "Sc": -2.26, "Pt": -0.75}, "cells": [{"contact_face": "(110)", "contact_strains_percent": [-3.3, -3.3], "area_angstrom2": 41.8, "formula": "Pt28Sc8Si52", "electron_barrier_eV": 0.7, "hole_barrier_eV": 0.42, "interface_energy_J_per_m2": -0.25, "rough_electron_barriers_at_the_semiconductors_upper_and_lower_faces_from_the_field_in_its_middle_eV": [0.61, 0.79], "depth_of_the_deepest_atom_whose_bonding_differs_from_the_bulks_angstrom": 3.9, "k_mesh": [4, 4, 1], "largest_force_eV_per_angstrom": 0.049, "relaxation_settled": true, "thickest_mixed_layer_angstrom": 5.2, "contact_atoms": 36, "contact_atoms_over_3.6_angstrom_from_the_semiconductors": 12, "structure_from_the_learned_potential": {"lattice_angstrom": [[3.846, 5.44, 0.0], [-3.846, 5.44, 0.0], [-0.076, -2.876, 37.626]], "species": ["Pt", "Pt", "Pt", "Pt", "Sc", "Sc", "Pt", "Si", "Pt", "Si", "Si", "Pt", "Pt", "Si", "Si", "Pt", "Si", "Si", "Si", "Si", "Si", "Si", "Si", "Si", "Si", "Si", "Si", "Si", "Si", "Si", "Si", "Si", "Si", "Si", "Si", "Si", "Si", "Si", "Si", "Si", "Si", "Si", "Si", "Si", "Si", "Si", "Si", "Si", "Si", "Si", "Si", "Si", "Si", "Si", "Si", "Si", "Si", "Pt", "Si", "Pt", "Si", "Pt", "Pt", "Si", "Si", "Pt", "Pt", "Si", "Sc", "Pt", "Sc", "Si", "Pt", "Pt", "Pt", "Pt", "Sc", "Sc", "Pt", "Pt", "Pt", "Pt", "Pt", "Pt", "Sc", "Sc", "Pt", "Pt"], "cartesian_positions_angstrom": [[-1.35, 7.254, -15.598], [-1.4, 4.456, -15.568], [2.542, 4.486, -15.537], [-1.373, 1.76, -15.485], [0.598, 3.203, -14.168], [0.63, 8.502, -13.981], [-3.344, 5.873, -13.906], [-0.71, 5.897, -13.825], [1.606, 5.674, -13.226], [-0.606, 1.505, -11.918], [-2.246, 5.468, -11.85], [-0.495, 7.225, -11.696], [-0.269, 3.913, -11.56], [2.17, 3.911, -11.379], [1.279, 8.667, -10.829], [3.818, 5.35, -10.022], [-1.876, 6.731, -9.581], [0.017, 5.36, -9.559], [1.926, 6.767, -9.454], [0.006, 9.614, -7.867], [-1.882, 8.186, -7.716], [0.014, 4.031, -7.636], [-1.946, 2.75, -7.598], [-1.916, 6.802, -5.791], [1.926, 6.786, -5.736], [-3.842, 5.428, -5.821], [0.003, 5.438, -5.755], [0.0, 9.519, -3.846], [0.0, 4.08, -3.846], [1.923, 2.72, -3.846], [-1.923, 2.72, -3.846], [-1.923, 6.8, -1.923], [1.923, 6.8, -1.923], [-3.846, 5.44, -1.923], [0.0, 5.44, -1.923], [0.0, 9.519, 0.0], [0.0, 4.08, 0.0], [-1.923, 8.159, 0.0], [-1.923, 2.72, 0.0], [-1.923, 6.8, 1.923], [1.923, 6.8, 1.923], [-3.846, 5.44, 1.923], [0.0, 5.44, 1.923], [0.0, 9.519, 3.846], [0.0, 4.08, 3.846], [-1.923, 8.159, 3.846], [-1.923, 2.72, 3.846], [-1.928, 6.728, 5.732], [1.927, 6.828, 5.769], [-3.889, 5.439, 5.787], [0.038, 5.456, 5.76], [-1.926, 2.942, 7.518], [-0.136, 9.502, 7.7], [-1.923, 8.004, 7.656], [0.126, 4.153, 7.718], [-1.19, 2.922, 9.684], [-1.574, 6.794, 9.742], [0.174, 5.042, 9.923], [3.036, 4.622, 9.946], [0.175, 1.133, 10.858], [1.392, 6.748, 10.996], [0.888, 9.05, 11.379], [1.982, 3.084, 11.646], [-0.578, 3.495, 11.964], [-1.975, 6.244, 12.698], [0.286, 5.451, 12.769], [2.404, 7.132, 13.191], [2.559, 4.688, 13.438], [0.5, 8.4, 14.583], [-3.288, 5.689, 14.58], [0.52, 2.937, 14.627], [0.38, 5.672, 15.111], [2.324, 4.307, 16.014], [2.289, 7.056, 16.084], [-1.365, 7.048, 16.129], [-1.388, 4.313, 16.131], [0.464, 5.689, 17.856], [-3.382, 5.694, 17.598], [0.458, 8.446, 17.592], [0.47, 2.948, 17.579], [2.41, 4.331, 19.085], [-1.483, 4.323, 19.117], [2.407, 7.063, 19.089], [-1.484, 7.057, 19.118], [0.498, 2.969, 20.596], [0.455, 8.416, 20.535], [0.485, 5.673, 20.599], [-3.395, 5.707, 20.596]]}, "structure_relaxed_in_r2scan": {"lattice_angstrom": [[3.846, 5.44, 0.0], [-3.846, 5.44, 0.0], [-0.094, -2.853, 37.571]], "species": ["Pt", "Pt", "Pt", "Pt", "Sc", "Sc", "Pt", "Si", "Pt", "Si", "Si", "Pt", "Pt", "Si", "Si", "Pt", "Si", "Si", "Si", "Si", "Si", "Si", "Si", "Si", "Si", "Si", "Si", "Si", "Si", "Si", "Si", "Si", "Si", "Si", "Si", "Si", "Si", "Si", "Si", "Si", "Si", "Si", "Si", "Si", "Si", "Si", "Si", "Si", "Si", "Si", "Si", "Si", "Si", "Si", "Si", "Si", "Si", "Pt", "Si", "Pt", "Si", "Pt", "Pt", "Si", "Si", "Pt", "Pt", "Si", "Sc", "Pt", "Sc", "Si", "Pt", "Pt", "Pt", "Pt", "Sc", "Sc", "Pt", "Pt", "Pt", "Pt", "Pt", "Pt", "Sc", "Sc", "Pt", "Pt"], "cartesian_positions_angstrom": [[-1.363, 7.269, -15.563], [-1.387, 4.478, -15.533], [2.536, 4.509, -15.508], [-1.337, 1.784, -15.473], [0.62, 3.22, -14.111], [0.634, 8.487, -13.992], [-3.346, 5.865, -13.916], [-0.699, 5.908, -13.816], [1.626, 5.744, -13.245], [-0.563, 1.483, -11.908], [-2.249, 5.382, -11.887], [-0.503, 7.149, -11.657], [-0.229, 3.888, -11.502], [2.173, 3.809, -11.268], [1.275, 8.646, -10.831], [3.821, 5.326, -10.048], [-1.928, 6.712, -9.526], [0.013, 5.391, -9.538], [1.932, 6.765, -9.422], [0.004, 9.606, -7.85], [-1.883, 8.193, -7.702], [0.0, 4.029, -7.621], [-1.956, 2.75, -7.573], [-1.926, 6.801, -5.784], [1.93, 6.78, -5.719], [-3.842, 5.422, -5.821], [-0.003, 5.446, -5.751], [0.0, 9.519, -3.846], [0.0, 4.08, -3.846], [1.923, 2.72, -3.846], [-1.923, 2.72, -3.846], [-1.923, 6.8, -1.923], [1.923, 6.8, -1.923], [-3.846, 5.44, -1.923], [0.0, 5.44, -1.923], [0.0, 9.519, 0.0], [0.0, 4.08, 0.0], [-1.923, 8.159, 0.0], [-1.923, 2.72, 0.0], [-1.923, 6.8, 1.923], [1.923, 6.8, 1.923], [-3.846, 5.44, 1.923], [0.0, 5.44, 1.923], [0.0, 9.519, 3.846], [0.0, 4.08, 3.846], [-1.923, 8.159, 3.846], [-1.923, 2.72, 3.846], [-1.93, 6.737, 5.735], [1.931, 6.804, 5.726], [-3.878, 5.428, 5.78], [0.038, 5.461, 5.746], [-1.897, 2.904, 7.466], [-0.102, 9.482, 7.69], [-1.92, 8.012, 7.678], [0.104, 4.15, 7.688], [-1.256, 2.865, 9.674], [-1.611, 6.772, 9.757], [0.059, 4.978, 9.94], [3.208, 4.54, 9.988], [0.173, 1.125, 10.895], [1.435, 6.597, 10.972], [0.919, 8.864, 11.373], [1.974, 3.099, 11.694], [-0.563, 3.464, 11.963], [-1.992, 6.296, 12.748], [0.23, 5.448, 12.772], [2.416, 7.088, 13.209], [2.513, 4.691, 13.503], [0.533, 8.442, 14.574], [-3.312, 5.701, 14.602], [0.479, 2.95, 14.658], [0.371, 5.719, 15.115], [2.33, 4.344, 16.018], [2.28, 7.094, 16.106], [-1.38, 7.086, 16.108], [-1.397, 4.36, 16.132], [0.456, 5.73, 17.847], [-3.382, 5.734, 17.599], [0.44, 8.479, 17.574], [0.474, 2.988, 17.582], [2.402, 4.374, 19.067], [-1.486, 4.355, 19.097], [2.4, 7.102, 19.07], [-1.487, 7.097, 19.108], [0.486, 3.014, 20.562], [0.456, 8.451, 20.491], [0.474, 5.704, 20.588], [-3.393, 5.759, 20.592]]}}, {"contact_face": "(100)", "contact_strains_percent": [2.6, -3.3], "area_angstrom2": 62.8, "formula": "Pt44Sc12Si78", "electron_barrier_eV": 0.53, "hole_barrier_eV": 0.59, "interface_energy_J_per_m2": -0.07, "k_mesh": [6, 2, 1], "largest_force_eV_per_angstrom": 0.026, "relaxation_settled": true, "thickest_mixed_layer_angstrom": 0.0, "contact_atoms": 56, "contact_atoms_over_3.6_angstrom_from_the_semiconductors": 32, "structure_from_the_learned_potential": {"lattice_angstrom": [[0.0, 5.44, 0.0], [-11.539, 0.0, 0.0], [-0.018, -2.412, 38.86]], "species": ["Sc", "Sc", "Sc", "Pt", "Sc", "Pt", "Pt", "Pt", "Pt", "Pt", "Pt", "Pt", "Pt", "Pt", "Pt", "Pt", "Si", "Si", "Si", "Si", "Si", "Si", "Si", "Si", "Si", "Si", "Si", "Si", "Si", "Si", "Si", "Si", "Si", "Si", "Si", "Si", "Si", "Si", "Si", "Si", "Si", "Si", "Si", "Si", "Si", "Si", "Si", "Si", "Si", "Si", "Si", "Si", "Si", "Si", "Si", "Si", "Si", "Si", "Si", "Si", "Si", "Si", "Si", "Si", "Si", "Si", "Si", "Si", "Si", "Si", "Si", "Si", "Si", "Si", "Si", "Si", "Si", "Si", "Si", "Si", "Si", "Si", "Si", "Si", "Si", "Si", "Si", "Si", "Si", "Si", "Si", "Si", "Si", "Si", "Pt", "Pt", "Pt", "Pt", "Pt", "Pt", "Pt", "Pt", "Pt", "Pt", "Pt", "Sc", "Pt", "Sc", "Sc", "Sc", "Pt", "Pt", "Pt", "Pt", "Pt", "Pt", "Pt", "Pt", "Sc", "Sc", "Sc", "Sc", "Pt", "Pt", "Pt", "Pt", "Pt", "Pt", "Pt", "Pt", "Pt", "Pt", "Pt", "Pt"], "cartesian_positions_angstrom": [[-3.836, 1.898, -15.482], [-6.714, 4.599, -15.445], [-0.958, 4.598, -15.444], [-3.837, 4.607, -15.534], [-9.608, 1.875, -15.344], [-0.927, 1.892, -15.429], [-6.749, 1.893, -15.429], [-9.608, 4.588, -15.275], [-2.457, 0.526, -13.456], [-5.22, 0.525, -13.458], [-5.207, 3.267, -13.391], [-2.471, 3.268, -13.394], [-8.025, 0.509, -13.211], [-11.188, 0.512, -13.212], [-11.225, 3.203, -13.171], [-7.993, 3.202, -13.172], [-3.838, 4.659, -12.022], [-1.29, 1.879, -11.949], [-6.386, 1.876, -11.948], [-9.606, 1.874, -11.929], [-10.754, 4.572, -11.364], [-8.454, 4.569, -11.363], [-3.838, 5.471, -9.78], [-1.853, 1.355, -9.699], [-5.822, 1.354, -9.696], [-9.606, 1.42, -9.562], [-11.513, 5.46, -9.393], [-7.701, 5.459, -9.39], [-3.839, 4.115, -7.807], [-5.751, 2.733, -7.762], [-1.928, 2.733, -7.764], [-9.61, 2.758, -7.64], [-0.001, 4.056, -7.576], [-7.678, 4.054, -7.574], [-1.948, 1.377, -5.803], [-9.612, 1.345, -5.76], [-5.737, 1.376, -5.802], [-0.021, 0.027, -5.725], [-7.666, 0.027, -5.724], [-3.843, -0.02, -5.81], [0.0, 4.08, -3.846], [-7.693, 4.08, -3.846], [-3.846, 4.08, -3.846], [-9.616, 2.72, -3.846], [-5.77, 2.72, -3.846], [-1.923, 2.72, -3.846], [-9.616, 1.36, -1.923], [-5.77, 1.36, -1.923], [-1.923, 1.36, -1.923], [-7.693, 0.0, -1.923], [-3.846, 0.0, -1.923], [0.0, 0.0, -1.923], [-7.693, 4.08, 0.0], [-3.846, 4.08, 0.0], [0.0, 4.08, 0.0], [-5.77, 2.72, 0.0], [-1.923, 2.72, 0.0], [-9.616, 2.72, 0.0], [-5.77, 1.36, 1.923], [-1.923, 1.36, 1.923], [-9.616, 1.36, 1.923], [-3.846, 0.0, 1.923], [0.0, 0.0, 1.923], [-7.693, 0.0, 1.923], [-3.846, 4.08, 3.846], [0.0, 4.08, 3.846], [-7.693, 4.08, 3.846], [-1.923, 2.72, 3.846], [-9.616, 2.72, 3.846], [-5.77, 2.72, 3.846], [-1.902, 1.332, 5.724], [-9.619, 1.379, 5.811], [-5.798, 1.333, 5.725], [0.025, -0.017, 5.803], [-7.725, -0.018, 5.803], [-3.851, 0.015, 5.759], [-1.922, 2.746, 7.573], [-5.786, 2.746, 7.575], [-3.854, 4.041, 7.639], [-7.713, 4.068, 7.766], [-11.533, 4.068, 7.764], [-9.624, 2.685, 7.809], [-1.949, 1.34, 9.39], [-5.758, 1.34, 9.391], [-3.854, -0.06, 9.558], [-0.068, 0.008, 9.697], [-7.64, 0.009, 9.699], [-9.623, 1.33, 9.781], [-2.702, 2.235, 11.359], [-5.003, 2.23, 11.362], [-3.854, 4.923, 11.926], [-0.631, 4.925, 11.949], [-7.078, 4.925, 11.951], [-9.625, 2.143, 12.022], [-5.474, 3.599, 13.167], [-2.239, 3.598, 13.17], [-2.276, 0.851, 13.211], [-5.436, 0.85, 13.215], [-10.994, 3.534, 13.391], [-8.26, 3.533, 13.393], [-8.245, 0.836, 13.457], [-11.008, 0.837, 13.459], [-3.856, 2.216, 15.282], [-6.714, 4.911, 15.432], [-0.999, 4.911, 15.432], [-3.857, 4.925, 15.342], [-9.626, 2.198, 15.538], [-6.746, 2.202, 15.445], [-0.963, 2.202, 15.446], [-9.624, 4.903, 15.482], [-11.088, 3.556, 17.46], [-8.165, 0.833, 17.459], [-5.273, 3.556, 17.384], [-2.438, 0.839, 17.38], [-2.439, 3.557, 17.384], [-11.086, 0.833, 17.459], [-8.164, 3.556, 17.46], [-5.274, 0.839, 17.381], [-0.971, 2.194, 19.43], [-9.624, 4.913, 19.45], [-6.74, 2.194, 19.43], [-3.855, 4.915, 19.411], [-0.971, 4.916, 19.432], [-9.626, 2.196, 19.464], [-6.741, 4.916, 19.431], [-3.856, 2.197, 19.399], [-11.044, 3.551, 21.482], [-8.209, 0.834, 21.479], [-5.317, 3.559, 21.404], [-2.394, 0.836, 21.402], [-2.394, 3.559, 21.403], [-11.042, 0.834, 21.479], [-8.206, 3.552, 21.482], [-5.317, 0.836, 21.402]]}, "structure_relaxed_in_r2scan": {"lattice_angstrom": [[0.0, 5.44, 0.0], [-11.539, 0.0, 0.0], [-0.02, -2.405, 38.858]], "species": ["Sc", "Sc", "Sc", "Pt", "Sc", "Pt", "Pt", "Pt", "Pt", "Pt", "Pt", "Pt", "Pt", "Pt", "Pt", "Pt", "Si", "Si", "Si", "Si", "Si", "Si", "Si", "Si", "Si", "Si", "Si", "Si", "Si", "Si", "Si", "Si", "Si", "Si", "Si", "Si", "Si", "Si", "Si", "Si", "Si", "Si", "Si", "Si", "Si", "Si", "Si", "Si", "Si", "Si", "Si", "Si", "Si", "Si", "Si", "Si", "Si", "Si", "Si", "Si", "Si", "Si", "Si", "Si", "Si", "Si", "Si", "Si", "Si", "Si", "Si", "Si", "Si", "Si", "Si", "Si", "Si", "Si", "Si", "Si", "Si", "Si", "Si", "Si", "Si", "Si", "Si", "Si", "Si", "Si", "Si", "Si", "Si", "Si", "Pt", "Pt", "Pt", "Pt", "Pt", "Pt", "Pt", "Pt", "Pt", "Pt", "Pt", "Sc", "Pt", "Sc", "Sc", "Sc", "Pt", "Pt", "Pt", "Pt", "Pt", "Pt", "Pt", "Pt", "Sc", "Sc", "Sc", "Sc", "Pt", "Pt", "Pt", "Pt", "Pt", "Pt", "Pt", "Pt", "Pt", "Pt", "Pt", "Pt"], "cartesian_positions_angstrom": [[-3.837, 1.894, -15.487], [-6.731, 4.6, -15.441], [-0.942, 4.6, -15.441], [-3.836, 4.604, -15.523], [-9.606, 1.87, -15.349], [-0.919, 1.89, -15.417], [-6.754, 1.89, -15.417], [-9.606, 4.584, -15.275], [-2.457, 0.526, -13.473], [-5.216, 0.526, -13.473], [-5.201, 3.263, -13.43], [-2.473, 3.263, -13.429], [-8.007, 0.51, -13.207], [-11.206, 0.51, -13.207], [-11.239, 3.197, -13.169], [-7.974, 3.197, -13.169], [-3.837, 4.64, -12.045], [-1.316, 1.886, -11.955], [-6.357, 1.886, -11.955], [-9.606, 1.878, -11.961], [-10.758, 4.558, -11.356], [-8.455, 4.559, -11.356], [-3.838, 5.462, -9.784], [-1.861, 1.358, -9.692], [-5.816, 1.357, -9.692], [-9.608, 1.406, -9.583], [-11.525, 5.454, -9.394], [-7.692, 5.455, -9.393], [-3.841, 4.122, -7.801], [-5.748, 2.733, -7.758], [-1.934, 2.733, -7.758], [-9.611, 2.745, -7.66], [-0.0, 4.049, -7.575], [-7.682, 4.049, -7.575], [-1.949, 1.379, -5.802], [-9.613, 1.346, -5.766], [-5.738, 1.379, -5.801], [-0.02, 0.024, -5.727], [-7.666, 0.025, -5.726], [-3.843, -0.018, -5.807], [0.0, 4.08, -3.846], [-7.693, 4.08, -3.846], [-3.846, 4.08, -3.846], [-9.616, 2.72, -3.846], [-5.77, 2.72, -3.846], [-1.923, 2.72, -3.846], [-9.616, 1.36, -1.923], [-5.77, 1.36, -1.923], [-1.923, 1.36, -1.923], [-7.693, 0.0, -1.923], [-3.846, 0.0, -1.923], [0.0, 0.0, -1.923], [-7.693, 4.08, 0.0], [-3.846, 4.08, 0.0], [0.0, 4.08, 0.0], [-5.77, 2.72, 0.0], [-1.923, 2.72, 0.0], [-9.616, 2.72, 0.0], [-5.77, 1.36, 1.923], [-1.923, 1.36, 1.923], [-9.616, 1.36, 1.923], [-3.846, 0.0, 1.923], [0.0, 0.0, 1.923], [-7.693, 0.0, 1.923], [-3.846, 4.08, 3.846], [0.0, 4.08, 3.846], [-7.693, 4.08, 3.846], [-1.923, 2.72, 3.846], [-9.616, 2.72, 3.846], [-5.77, 2.72, 3.846], [-1.902, 1.335, 5.726], [-9.619, 1.378, 5.807], [-5.796, 1.335, 5.726], [0.026, -0.018, 5.801], [-7.724, -0.018, 5.801], [-3.849, 0.014, 5.766], [-1.922, 2.752, 7.574], [-5.781, 2.752, 7.574], [-3.851, 4.055, 7.658], [-7.714, 4.068, 7.757], [-11.528, 4.068, 7.757], [-9.621, 2.679, 7.8], [-1.937, 1.346, 9.392], [-5.769, 1.346, 9.392], [-3.853, -0.046, 9.581], [-0.061, 0.004, 9.691], [-7.646, 0.004, 9.691], [-9.623, 1.338, 9.782], [-2.703, 2.242, 11.354], [-5.006, 2.242, 11.355], [-3.855, 4.922, 11.959], [-0.606, 4.915, 11.953], [-7.104, 4.915, 11.953], [-9.625, 2.161, 12.043], [-5.488, 3.603, 13.166], [-2.222, 3.604, 13.167], [-2.256, 0.851, 13.206], [-5.454, 0.851, 13.206], [-10.989, 3.539, 13.428], [-8.261, 3.539, 13.428], [-8.245, 0.836, 13.472], [-11.005, 0.836, 13.472], [-3.856, 2.217, 15.274], [-6.708, 4.91, 15.416], [-1.004, 4.91, 15.416], [-3.856, 4.931, 15.348], [-9.625, 2.196, 15.521], [-6.731, 2.201, 15.439], [-0.981, 2.201, 15.439], [-9.625, 4.907, 15.486], [-11.093, 3.555, 17.454], [-8.156, 0.834, 17.449], [-5.265, 3.562, 17.394], [-2.448, 0.838, 17.39], [-2.447, 3.562, 17.394], [-11.096, 0.834, 17.449], [-8.158, 3.555, 17.454], [-5.265, 0.838, 17.39], [-0.971, 2.197, 19.429], [-9.626, 4.914, 19.434], [-6.741, 2.197, 19.429], [-3.856, 4.92, 19.423], [-0.971, 4.917, 19.428], [-9.626, 2.192, 19.44], [-6.741, 4.917, 19.429], [-3.856, 2.202, 19.417], [-11.035, 3.556, 21.467], [-8.217, 0.832, 21.462], [-5.326, 3.561, 21.408], [-2.388, 0.84, 21.404], [-2.386, 3.561, 21.408], [-11.035, 0.832, 21.463], [-8.217, 3.556, 21.467], [-5.324, 0.84, 21.404]]}}, {"contact_face": "(110)", "contact_strains_percent": [-3.3, -3.3], "area_angstrom2": 62.8, "formula": "Pt45Sc13Si82", "electron_barrier_eV": 0.54, "hole_barrier_eV": 0.58, "interface_energy_J_per_m2": 0.02, "rough_electron_barriers_at_the_semiconductors_upper_and_lower_faces_from_the_field_in_its_middle_eV": [0.8, 0.27], "depth_of_the_deepest_atom_whose_bonding_differs_from_the_bulks_angstrom": 5.8, "k_mesh": [4, 4, 1], "largest_force_eV_per_angstrom": 0.075, "relaxation_settled": true, "thickest_mixed_layer_angstrom": 4.5, "contact_atoms": 58, "contact_atoms_over_3.6_angstrom_from_the_semiconductors": 20, "structure_from_the_learned_potential": {"lattice_angstrom": [[3.846, 5.44, 0.0], [-7.693, 5.44, 0.0], [0.054, -0.626, 39.601]], "species": ["Pt", "Pt", "Pt", "Pt", "Pt", "Pt", "Sc", "Pt", "Sc", "Sc", "Pt", "Si", "Pt", "Si", "Si", "Pt", "Pt", "Pt", "Si", "Pt", "Pt", "Si", "Si", "Si", "Pt", "Si", "Pt", "Si", "Pt", "Si", "Si", "Si", "Si", "Si", "Si", "Si", "Si", "Si", "Si", "Si", "Si", "Si", "Si", "Si", "Si", "Si", "Si", "Si", "Si", "Si", "Si", "Si", "Si", "Si", "Si", "Si", "Si", "Si", "Si", "Si", "Si", "Si", "Si", "Si", "Si", "Si", "Si", "Si", "Si", "Si", "Si", "Si", "Si", "Si", "Si", "Si", "Si", "Si", "Si", "Si", "Si", "Si", "Si", "Si", "Si", "Si", "Si", "Si", "Si", "Si", "Si", "Si", "Si", "Si", "Si", "Si", "Pt", "Pt", "Pt", "Sc", "Si", "Si", "Si", "Pt", "Pt", "Pt", "Pt", "Si", "Si", "Si", "Pt", "Sc", "Pt", "Pt", "Sc", "Sc", "Pt", "Pt", "Pt", "Pt", "Pt", "Pt", "Sc", "Sc", "Sc", "Pt", "Pt", "Pt", "Pt", "Pt", "Pt", "Pt", "Pt", "Pt", "Sc", "Sc", "Sc", "Pt", "Pt", "Pt"], "cartesian_positions_angstrom": [[-0.389, 7.902, -15.412], [-5.541, 6.036, -15.4], [3.458, 5.214, -15.418], [-2.929, 6.906, -15.386], [0.873, 4.231, -15.385], [-1.653, 3.354, -15.379], [-2.39, 9.232, -13.987], [-4.884, 8.315, -13.952], [-0.847, 5.723, -13.992], [0.131, 1.993, -13.771], [-3.567, 4.534, -13.732], [2.012, 5.267, -13.529], [-2.558, 2.05, -13.17], [-5.007, 6.236, -12.996], [-2.56, 5.312, -11.77], [-0.638, 3.932, -11.654], [-3.129, 7.706, -11.647], [2.342, 3.969, -11.502], [-4.891, 3.72, -11.494], [-6.636, 5.454, -11.408], [-0.518, 6.72, -11.116], [-2.156, 2.326, -10.807], [-5.486, 7.374, -10.266], [0.671, 4.951, -9.953], [-4.103, 5.488, -9.972], [3.164, 5.175, -9.642], [-0.125, 1.994, -9.599], [-2.188, 6.868, -9.429], [-3.777, 2.93, -8.978], [-2.712, 4.885, -8.026], [-5.946, 7.965, -7.795], [-1.736, 2.453, -7.883], [-0.037, 4.162, -7.787], [-4.153, 9.496, -7.656], [-2.15, 8.326, -7.645], [-3.912, 3.167, -6.55], [-1.921, 6.852, -5.783], [-5.844, 6.738, -5.81], [-1.959, 1.396, -5.787], [-3.851, 5.466, -5.801], [-0.086, -0.034, -5.748], [-0.012, 5.452, -5.79], [-3.846, 4.08, -3.846], [-3.846, 9.519, -3.846], [0.0, 4.08, -3.846], [-1.923, 8.159, -3.846], [1.923, 2.72, -3.846], [-1.923, 2.72, -3.846], [-1.923, 6.8, -1.923], [-5.77, 6.8, -1.923], [-1.923, 1.36, -1.923], [-3.846, 5.44, -1.923], [0.0, 0.0, -1.923], [0.0, 5.44, -1.923], [-3.846, 4.08, 0.0], [-3.846, 9.519, 0.0], [0.0, 4.08, 0.0], [-1.923, 8.159, 0.0], [1.923, 2.72, 0.0], [-1.923, 2.72, 0.0], [-1.923, 6.8, 1.923], [-5.77, 6.8, 1.923], [-1.923, 1.36, 1.923], [-3.846, 5.44, 1.923], [0.0, 0.0, 1.923], [0.0, 5.44, 1.923], [-3.846, 4.08, 3.846], [-3.846, 9.519, 3.846], [0.0, 4.08, 3.846], [-1.923, 8.159, 3.846], [1.923, 2.72, 3.846], [-1.923, 2.72, 3.846], [-1.934, 6.792, 5.754], [-5.757, 6.803, 5.772], [-1.935, 1.363, 5.809], [-3.845, 5.426, 5.758], [0.002, 0.021, 5.764], [-0.014, 5.429, 5.783], [-3.865, 4.046, 7.664], [1.945, 2.769, 7.663], [-0.011, 4.041, 7.697], [-1.95, 8.153, 7.665], [-3.836, 9.57, 7.696], [-1.939, 2.667, 7.805], [-3.902, 5.466, 9.536], [-1.929, 6.719, 9.531], [-0.01, 5.361, 9.632], [-7.632, 5.474, 9.649], [-5.751, 6.939, 9.652], [1.896, 6.756, 9.817], [-4.096, 4.016, 11.38], [-1.882, 7.77, 11.594], [-3.206, 9.735, 11.636], [-0.306, 4.222, 11.693], [1.756, 2.774, 11.695], [-2.125, 2.734, 11.797], [-5.33, 5.937, 12.37], [-1.194, 6.042, 13.12], [2.936, 4.203, 13.349], [-0.027, 1.358, 13.648], [-3.318, 4.759, 13.64], [0.934, 5.372, 13.802], [-4.791, 7.428, 14.162], [-2.791, 2.317, 14.172], [-5.484, 5.385, 15.207], [-2.946, 6.439, 15.307], [1.138, 3.545, 15.359], [-3.83, 9.984, 15.63], [-0.75, 7.156, 15.645], [-1.146, 2.938, 15.764], [0.268, 1.268, 16.706], [-3.548, 4.126, 16.765], [-0.949, 5.033, 16.787], [-2.257, 8.626, 16.812], [1.572, 5.907, 16.876], [-4.808, 7.585, 17.03], [-1.631, 2.72, 18.238], [-0.309, 7.283, 18.263], [-4.209, 9.957, 18.285], [0.953, 3.6, 18.29], [-2.874, 6.311, 18.328], [-5.464, 5.392, 18.34], [-0.95, 4.972, 19.789], [-2.257, 8.59, 19.811], [0.316, 1.347, 19.795], [1.6, 5.893, 19.753], [-3.517, 4.056, 19.768], [-4.814, 7.686, 19.792], [-1.596, 2.709, 21.238], [-2.877, 6.321, 21.243], [-4.176, 9.965, 21.246], [0.962, 3.623, 21.243], [-0.318, 7.235, 21.225], [-5.45, 5.415, 21.259], [-3.526, 4.062, 22.689], [-4.798, 7.683, 22.686], [1.584, 5.908, 22.726], [-0.954, 4.978, 22.733], [-2.255, 8.578, 22.725], [0.31, 1.358, 22.728]]}, "structure_relaxed_in_r2scan": {"lattice_angstrom": [[3.846, 5.44, 0.0], [-7.693, 5.44, 0.0], [0.074, -0.621, 39.616]], "species": ["Pt", "Pt", "Pt", "Pt", "Pt", "Pt", "Sc", "Pt", "Sc", "Sc", "Pt", "Si", "Pt", "Si", "Si", "Pt", "Pt", "Pt", "Si", "Pt", "Pt", "Si", "Si", "Si", "Pt", "Si", "Pt", "Si", "Pt", "Si", "Si", "Si", "Si", "Si", "Si", "Si", "Si", "Si", "Si", "Si", "Si", "Si", "Si", "Si", "Si", "Si", "Si", "Si", "Si", "Si", "Si", "Si", "Si", "Si", "Si", "Si", "Si", "Si", "Si", "Si", "Si", "Si", "Si", "Si", "Si", "Si", "Si", "Si", "Si", "Si", "Si", "Si", "Si", "Si", "Si", "Si", "Si", "Si", "Si", "Si", "Si", "Si", "Si", "Si", "Si", "Si", "Si", "Si", "Si", "Si", "Si", "Si", "Si", "Si", "Si", "Si", "Pt", "Pt", "Pt", "Sc", "Si", "Si", "Si", "Pt", "Pt", "Pt", "Pt", "Si", "Si", "Si", "Pt", "Sc", "Pt", "Pt", "Sc", "Sc", "Pt", "Pt", "Pt", "Pt", "Pt", "Pt", "Sc", "Sc", "Sc", "Pt", "Pt", "Pt", "Pt", "Pt", "Pt", "Pt", "Pt", "Pt", "Sc", "Sc", "Sc", "Pt", "Pt", "Pt"], "cartesian_positions_angstrom": [[-0.392, 7.894, -15.455], [-5.552, 6.009, -15.425], [3.447, 5.166, -15.434], [-2.952, 6.885, -15.415], [0.874, 4.202, -15.404], [-1.674, 3.354, -15.404], [-2.384, 9.157, -14.033], [-4.894, 8.303, -13.908], [-0.858, 5.715, -14.06], [0.094, 1.984, -13.862], [-3.58, 4.532, -13.747], [2.002, 5.235, -13.547], [-2.576, 2.03, -13.213], [-5.11, 6.19, -13.049], [-2.571, 5.398, -11.836], [-0.718, 3.94, -11.633], [-3.106, 7.775, -11.584], [2.296, 3.968, -11.446], [-4.865, 3.714, -11.554], [-6.646, 5.374, -11.383], [-0.523, 6.715, -11.114], [-2.187, 2.275, -10.873], [-5.583, 7.363, -10.247], [0.621, 4.905, -9.968], [-4.118, 5.545, -10.017], [3.286, 5.065, -9.623], [-0.22, 1.903, -9.658], [-2.164, 6.843, -9.421], [-3.768, 2.971, -9.01], [-2.809, 4.947, -8.065], [-5.965, 7.978, -7.781], [-1.696, 2.473, -7.88], [-0.016, 4.171, -7.761], [-4.144, 9.458, -7.589], [-2.162, 8.277, -7.611], [-3.927, 3.159, -6.587], [-1.909, 6.831, -5.759], [-5.832, 6.738, -5.812], [-1.938, 1.402, -5.784], [-3.849, 5.454, -5.805], [-0.071, -0.024, -5.73], [0.011, 5.463, -5.788], [-3.846, 4.08, -3.846], [-3.846, 9.519, -3.846], [0.0, 4.08, -3.846], [-1.923, 8.159, -3.846], [1.923, 2.72, -3.846], [-1.923, 2.72, -3.846], [-1.923, 6.8, -1.923], [-5.77, 6.8, -1.923], [-1.923, 1.36, -1.923], [-3.846, 5.44, -1.923], [0.0, 0.0, -1.923], [0.0, 5.44, -1.923], [-3.846, 4.08, 0.0], [-3.846, 9.519, 0.0], [0.0, 4.08, 0.0], [-1.923, 8.159, 0.0], [1.923, 2.72, 0.0], [-1.923, 2.72, 0.0], [-1.923, 6.8, 1.923], [-5.77, 6.8, 1.923], [-1.923, 1.36, 1.923], [-3.846, 5.44, 1.923], [0.0, 0.0, 1.923], [0.0, 5.44, 1.923], [-3.846, 4.08, 3.846], [-3.846, 9.519, 3.846], [0.0, 4.08, 3.846], [-1.923, 8.159, 3.846], [1.923, 2.72, 3.846], [-1.923, 2.72, 3.846], [-1.933, 6.803, 5.755], [-5.756, 6.812, 5.764], [-1.935, 1.374, 5.813], [-3.844, 5.434, 5.756], [0.002, 0.028, 5.762], [-0.016, 5.442, 5.775], [-3.858, 4.072, 7.67], [1.938, 2.793, 7.636], [-0.02, 4.066, 7.689], [-1.942, 8.172, 7.662], [-3.833, 9.58, 7.69], [-1.939, 2.684, 7.804], [-3.899, 5.512, 9.53], [-1.922, 6.769, 9.54], [-0.019, 5.375, 9.63], [-7.627, 5.5, 9.638], [-5.764, 6.973, 9.599], [1.892, 6.758, 9.8], [-4.05, 4.058, 11.363], [-1.868, 7.84, 11.607], [-3.202, 9.793, 11.645], [-0.337, 4.23, 11.689], [1.668, 2.725, 11.679], [-2.128, 2.727, 11.763], [-5.325, 5.941, 12.419], [-1.158, 6.054, 13.08], [2.907, 4.118, 13.308], [-0.06, 1.276, 13.684], [-3.189, 4.721, 13.587], [0.946, 5.368, 13.83], [-4.872, 7.402, 14.267], [-2.739, 2.307, 14.157], [-5.52, 5.399, 15.335], [-2.956, 6.398, 15.272], [1.157, 3.537, 15.384], [-3.875, 9.942, 15.673], [-0.742, 7.143, 15.584], [-1.13, 2.913, 15.769], [0.272, 1.267, 16.76], [-3.539, 4.078, 16.742], [-0.938, 5.021, 16.762], [-2.266, 8.57, 16.801], [1.57, 5.903, 16.877], [-4.811, 7.56, 17.066], [-1.612, 2.698, 18.244], [-0.314, 7.266, 18.263], [-4.193, 9.928, 18.29], [0.953, 3.597, 18.295], [-2.864, 6.274, 18.309], [-5.447, 5.341, 18.322], [-0.95, 4.958, 19.792], [-2.252, 8.566, 19.814], [0.323, 1.324, 19.809], [1.603, 5.874, 19.736], [-3.508, 4.03, 19.758], [-4.814, 7.656, 19.784], [-1.586, 2.681, 21.229], [-2.875, 6.296, 21.233], [-4.179, 9.942, 21.242], [0.966, 3.614, 21.237], [-0.311, 7.213, 21.22], [-5.45, 5.398, 21.256], [-3.516, 4.043, 22.651], [-4.795, 7.668, 22.672], [1.599, 5.888, 22.706], [-0.943, 4.961, 22.724], [-2.249, 8.564, 22.722], [0.312, 1.34, 22.732]]}}], "notes_on_the_results": {"notes": ["in 2 of its 3 cells the two crystals have mixed, so the interface isn't abrupt: the barrier there is that of the mixed layer found, and not of the contact's own crystal and face, and the interface energy includes the heat of that reaction, as far as this thin cell and short search let it go", "the search could add or remove atoms at the chemical potentials given, as if from a reservoir, and the interface energy includes what that gained; had the two crystals been their only source, with pure elements left over, the same cells would give 0.54 J/m², or less if those elements reacted in turn"]}, "run_times": ["structure search with the learned potential PET-MAD, 3 runs (88 to 140 atoms): 534 to 910 s each on 16 vCPUs (AMD EPYC).", "r²SCAN relaxation in our DFT code, 3 runs (88 to 140 atoms): 77 to 181 s each on 16 vCPUs (AMD EPYC, Intel Xeon).", "r²SCAN single point in our DFT code (88 atoms): 250 s on 16 vCPUs (AMD EPYC).", "r²SCAN single point in our DFT code, 2 runs (134 to 140 atoms): 116 to 204 s each on 16 vCPUs (AMD EPYC)."]}